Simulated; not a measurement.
{"step": "Al(CH3)Cl* → AlCl* + CH3*", "face": "Ru(0001)", "about": "Part of a network of reactions for the thermal atomic layer deposition of Ru on itself. The slab was cut from the crystal at rev-vdW-DF2's lattice (a = 2.711, c = 4.276 Å), and is 6.4 Å thick, with its lowest 50% of atoms held. In rev-vdW-DF2's tests of this slab with Cl, CO and an adatom, a finer k-mesh than the energies' moved an energy of adsorption by up to 0.01 eV (0.5%), a wider cell (where the site was the same) by 0.01 eV (0.6%), and more held layers by 0.07 eV (3.3%), where the percentages are of those energies' mean size.", "method": "Plane-wave PAW DFT in our DFT code. rev-vdW-DF2 made the structures and vibrations, from starts that learned potentials proposed, and r²SCAN+rVV10, optB88-vdW and RPBE are single points on those structures. optB88-vdW is close kin to rev-vdW-DF2, so their agreement shows little, and RPBE has no dispersion, so it binds large fragments too weakly. A star marks what is adsorbed. Each fragment is alone in its cell on a clean face, where a film that grows is crowded and rough. Energies are electronic, with no zero-point energy unless they say so. The slab is Ru64, with its lowest 32 atoms held, in a cell of 1.02 nm² by 22.5 Å, with a dipole correction. Its k-mesh is 2×2 shifted for structures and 3×3 shifted for energies, which are extrapolated from a Gaussian smearing of 0.2 eV. Each energy had a search for lower electronic states. rev-vdW-DF2's also tested for a magnet, and the other methods have spin only where it found one. Wavenumbers are with the slab held still, so by the reduced mass the stretch of a bond to one of its atoms is too low, by up to about half where that atom is much the lighter. Reactants and products are each at their lowest found, and apart, from runs that aren't among those timed here. Atoms count as bonded within 1.22 times the sum of their covalent radii plus 0.1 Å, and hollows of different stacking aren't told apart.", "search": "The learned potential PET-MAD began 36 scans and 80 guesses with the bonds half made, and refined the lowest, which it also tried at 24 other places. Another learned potential climbed from 32 copies of the lowest tops. DFT tried 2 of the lowest paths, and a lower one may exist. Moves between sites and conformers are taken to be faster than the step. One calculator jumped between all these structures, which is the likely cause of any warning on its trajectory's energy.", "known_errors": ["Against 15 barriers of small molecules on Ru, Rh, Ir and NiAl, derived from measurements (three are those of functionals that match molecular beams, one of them RPBE), the mean absolute error was 0.41 eV (46% of the mean size) in rev-vdW-DF2, 0.50 (55%) in r²SCAN+rVV10, 0.35 (39%) in optB88-vdW and 0.16 (18%) in RPBE. On average rev-vdW-DF2 put the 7 from the gas 0.56 eV (77%) too low, the 5 splittings on the surface 0.29 eV (31%) too low and the 3 recombinations 0.28 eV (22%) too high. In rev-vdW-DF2, 29 differences between them of over 0.2 eV (0.87 on average) were 58% off, and 86% had the right sign. So rev-vdW-DF2 missed our pass mark (0.2 eV and 25%, with differences under 50% off and 85% right in sign). RPBE met it. Trends between faces are barely tested. No measured case had a halogen, a precursor or a large ligand, or was on Mo or a silicide.", "In all 26 whole reactions that were checked against tabulated enthalpies (of metal halides, carbonyls and RuO₄), all four methods put the way from the gaseous precursor to the film too far uphill, by a mean 1.6 to 1.9 eV a molecule (47% to 57% of the mean size). Their spread doesn't show this error, and how it's shared among the steps is unknown.", "A random 162 steps were searched again on PET-MAD alone, about three times as hard and from another seed. In rev-vdW-DF2 its top was over 0.1 eV lower (about 14% of a typical barrier) in 24, and that much higher in 11. Only 10 of the lower ones were converged saddles that lead to the products, and those were at most 0.5 eV lower.", "As a test of the program alone, VASP made r²SCAN+rVV10 single points on the same structures for 1099 steps of smaller fragments without spin. Its barriers differed from our DFT code's by a mean 0.004 eV (0.6% of their mean size), and by at most 0.03."], "outcome": "In DFT a rough band between a minimum of the reactants and one of the products showed no saddle above both, so the top is the highest minimum on it.", "top_above_the_reactants_eV": {"rev-vdW-DF2": 0.23, "r²SCAN+rVV10": 0.18, "optB88-vdW": 0.26, "RPBE": 0.27, "range": "0.09 eV, 38% of their mean size (0.08 eV without RPBE)"}, "reaction_energy_eV": {"rev-vdW-DF2": -0.34, "r²SCAN+rVV10": -0.38, "optB88-vdW": -0.21, "RPBE": -0.19, "range": "0.19 eV, 68% of their mean size (0.17 eV without RPBE)", "signs": "agree"}, "rates": {"about": "By transition-state theory, at kT/h over the highest in free energy of the top and the two sides, with no tunnelling, diffusion or count of equivalent paths. Where two fragments meet, a constant is per site, and is to be multiplied by both coverages. The adsorbate's atoms vibrate harmonically on a rigid slab, with imaginary modes and those under 50 cm⁻¹ raised to that, which understates the entropy of what is loosely bound.", "°C": [200, 300, 400], "forward": {"rev-vdW-DF2_zero_point_change_to_the_top_eV": -0.02, "rev-vdW-DF2_prefactor_over_the_top_at_300_°C_per_s": "4.7e+12", "log10_rate_constant_per_s": {"rev-vdW-DF2": [10.3, 10.8, 11.2], "r²SCAN+rVV10": [10.8, 11.2, 11.5], "optB88-vdW": [9.9, 10.5, 10.9], "RPBE": [9.9, 10.4, 10.8], "range": [0.9, 0.8, 0.7], "range_without_RPBE": [0.9, 0.7, 0.6]}}, "backward": {"rev-vdW-DF2_zero_point_change_to_the_top_eV": 0.03, "rev-vdW-DF2_prefactor_over_the_top_at_300_°C_per_s": "4.0e+13", "log10_rate_constant_per_s": {"rev-vdW-DF2": [7.1, 8.3, 9.2], "r²SCAN+rVV10": [7.1, 8.3, 9.2], "optB88-vdW": [8.0, 9.1, 9.8], "RPBE": [8.2, 9.3, 10.0], "range": [1.1, 1.0, 0.8], "range_without_RPBE": [0.9, 0.8, 0.6]}}}, "in_rev-vdW-DF2": {"apart": {"Al(CH3)Cl*": "Al to 3 Ru; Cl to 1 Ru", "AlCl*": "Al to 3 Ru", "CH3*": "C to 3 Ru"}, "along_the_path": {"before": {"eV_against_the_top_on_the_structures_mesh": 0.0, "parting_Al1–C2_Å": 2.22, "bonded": "Al to 3 Ru; C to 1 Ru"}, "top": {"eV_against_the_top_on_the_structures_mesh": 0.0, "parting_Al1–C2_Å": 2.22, "bonded": "Al to 3 Ru; C to 1 Ru"}, "after": {"eV_against_the_top_on_the_structures_mesh": -0.44, "parting_Al1–C2_Å": 3.46, "bonded": "Al to 3 Ru; C to 3 Ru"}}, "at_the_top": {"bonds_to_the_slab_Å": {"Al1–Ru(s)": [2.53, 2.54, 2.55], "C2–Ru(s)": [2.29]}, "own_bonds_Å": {"Al1–C2": 2.22, "C2–H3": 1.11, "C2–H4": 1.1, "C2–H5": 1.1, "Al1–Cl6": 2.12}, "bader_charge_e": 0.69, "bader_charges_e": {"Al1": 1.95, "C2": -0.55, "H3": 0.03, "H4": 0.03, "H5": 0.03, "Cl6": -0.8}, "work_function_eV": {"clean": 5.3, "with_it": 5.42}, "d_band_centre_of_the_bonded_atoms_when_clean_eV": -1.46, "largest_move_of_a_slab_atom_Å": 0.1, "wavenumbers_cm-1": "38 44 82 117 139 164 178 232 381 494 544 688 1179 1367 1374 2824 2911 2974", "structure_Å": "Al1 0.00 0.00 1.99; C2 1.91 -1.08 2.32; H3 2.86 -1.61 2.12; H4 2.20 -0.21 2.94; H5 1.33 -1.79 2.94; Cl6 -0.60 0.31 4.00; Ru(s) -1.36 -0.86 0.01; Ru(s) 0.05 1.60 0.01; Ru(s) 1.44 -0.84 0.09"}}, "run_times": ["a search for a fragment's poses with the learned potential PET-MAD (70 atoms): 494 s on 16 vCPUs (AMD EPYC).", "a search for a step's saddles with the learned potential PET-MAD (70 atoms): 1,145 s on 16 vCPUs (Intel Xeon).", "rev-vdW-DF2 search for a saddle and its ends in our DFT code, with the learned potential PET-MAD choosing the steps (70 atoms): 1,511 s on 16 vCPUs (Intel Xeon).", "rev-vdW-DF2 relaxation of a slab in our DFT code (64 atoms): 29 s on 16 vCPUs (AMD EPYC).", "rev-vdW-DF2 single point on a slab in our DFT code, with a search for lower electronic states, 3 runs (64 to 70 atoms): 16 to 706 s each on 16 vCPUs (AMD EPYC, Intel Xeon).", "r²SCAN+rVV10 single point on a slab in our DFT code, with a search for lower electronic states, 2 runs (64 to 70 atoms): 130 to 202 s each on 16 vCPUs (AMD EPYC).", "optB88-vdW single point on a slab in our DFT code, with a search for lower electronic states, 2 runs (64 to 70 atoms): 32 to 49 s each on 16 vCPUs (AMD EPYC).", "RPBE single point on a slab in our DFT code, with a search for lower electronic states, 2 runs (64 to 70 atoms): 24 to 55 s each on 16 vCPUs (AMD EPYC).", "searches for saddles and their ends with a learned potential, and not DFT (70 atoms): 15 s on one shared H100.", "rev-vdW-DF2 force constants of an adsorbate by finite differences in our DFT code (70 atoms): 921 s on 16 vCPUs (Intel Xeon)."]}